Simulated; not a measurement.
{"formula": "Ra2GdPaO6", "space_group": "Fm-3m", "property": "electric field gradients and quadrupole couplings", "method": {"name": "r²SCAN", "program": "dft", "known_error": "In our tests on 74 crystals, none a known magnet or with a U, 83 quadrupole couplings lay typically 10% from the measured ones, but small ones can be far off, and in four salts with nearly degenerate d orbitals Fe's Mössbauer splittings were mostly 1.6 to 3 times too large."}, "notes": ["The gradients are for atoms at rest. Vzz is the tensor's principal value of largest size. A coupling is the size of eQVzz/h, for the isotope's tabulated quadrupole moment Q (Stone, IAEA, INDC(NDS)-0833, 2021).", "Spin–orbit coupling is left out, which can move the gradients at and beside Gd and Pa. In our tests it moved some heavy elements' by next to nothing, and Bi's in Bi₂Se₃ by over half.", "The gradients are those of the magnetic state, whose order, uneven filling of the orbitals or slight distortion can give a site a gradient or an asymmetry that the structure's symmetry forbids. Where it makes a site's atoms differ, the largest is given. An NQR line leaves out the hyperfine field of that order, which would split it.", "The remaining notes are on the crystal's structure and ground state.", "Nearly all the compounds of Ra from which the hull is built are copies of like elements' compounds, so a missing competing phase is likelier than usual.", "Few compounds of Pa have been made, so a missing competing phase is likelier than usual.", "The gap in r²SCAN is typically 20 to 30% too narrow, by our tests.", "With spin–orbit coupling a gap in r²SCAN is usually too narrow, so it needn't be nearer the real one than the gap without.", "r²SCAN can choose the wrong magnetic order, or give one to a crystal that really has none."], "caution": "The crystal's structure or ground state is in some doubt; see the notes after the results.", "structure": {"cell": {"a": 8.924}, "sites": [["Ra", "8c", 0.25, 0.25, 0.25], ["Gd", "4a", 0, 0, 0], ["Pa", "4b", 0.5, 0.5, 0.5], ["O", "24e", 0.2561, 0, 0]], "relaxed_in": "r²SCAN", "starting_structure": "a guess, made by putting other elements into another crystal's structure, with its cell estimated from like compounds, by learned potentials and a fit to DFT's volumes"}, "values": {"sites": {"Ra": {"Vzz_1e21_V_per_m2": 0.0}, "Gd": {"Vzz_1e21_V_per_m2": 0.0}, "Pa": {"Vzz_1e21_V_per_m2": 0.0}, "O": {"Vzz_1e21_V_per_m2": -2.33, "asymmetry": 0.0, "Vzz_axis": "along ⟨100⟩ (along its bonds to Gd and Pa)", "isotope": "17O", "quadrupole_coupling_size_MHz": 1.44, "highest_NQR_line_MHz": 0.433}}}, "ground_state": {"method": "r²SCAN", "program": "dft", "energy_above_hull_meV_per_atom": 0, "magnetic_order": "ferromagnetic", "kind_of_order_is_decided_in_this_method": false}, "notes_on_the_results": {"notes": ["Among the atoms of O, Vzz lies along 3 different directions.", "By Löwdin's projections, O's p orbital along the axis of Vzz holds 1.62 electrons, and the two across it 1.64 each on average. These counts move charge from anions to cations, so they compare only between sites with like neighbours, and to about 0.03 electron. In our tests an imbalance of under 0.2 electron followed the gradient poorly.", "The remaining notes are on the crystal's structure and ground state.", "The magnetic order is undecided, since the lowest states are too close to rank with confidence."]}, "run_times": {"this_property": ["r²SCAN single point with electric field gradients (10 atoms, 6×6×6 k-mesh, spin-polarised): 33 s on 4 vCPUs (Intel Xeon).", "r²SCAN single point (10 atoms, 6×6×6 k-mesh, spin-polarised): 46 s on 4 vCPUs (Intel Xeon).", "Together these used 5.3 vCPU-minutes."]}}